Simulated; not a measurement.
{"formula": "Sc3SeBr4Cl3", "space_group": "P3m1", "property": "electric field gradients and quadrupole couplings", "method": {"name": "r²SCAN+rVV10", "program": "dft", "known_error": "In our tests on 74 crystals, 83 quadrupole couplings of various elements lay typically 10% from the measured ones, and within 25% four times in five, though small ones can be far off."}, "notes": ["The gradients are for atoms at rest. Vzz is the tensor's principal value of largest size. A coupling is the size of eQVzz/h, for the isotope's tabulated quadrupole moment Q (Stone, IAEA, INDC(NDS)-0833, 2021). A site's number counts its element's sites in the structure's order.", "The remaining notes are on the crystal's structure and ground state.", "The gap of a halide in r²SCAN+rVV10 is typically 25 to 35% too narrow, by our tests."], "values": {"sites": {"Sc": {"Vzz_1e21_V_per_m2": 0.6, "asymmetry": 0.12, "isotope": "45Sc", "quadrupole_coupling_size_MHz": 3.21, "highest_NQR_line_MHz": 0.686}, "Se": {"Vzz_1e21_V_per_m2": 0.24, "asymmetry": 0.0}, "Br1": {"Vzz_1e21_V_per_m2": -2.75, "asymmetry": 0.0, "isotope": "79Br", "quadrupole_coupling_size_MHz": 20.6, "highest_NQR_line_MHz": 10.3}, "Br2": {"Vzz_1e21_V_per_m2": -15.1, "asymmetry": 0.25, "isotope": "79Br", "quadrupole_coupling_size_MHz": 113, "highest_NQR_line_MHz": 56.9}, "Cl": {"Vzz_1e21_V_per_m2": -6.88, "asymmetry": 0.33, "Vzz_axis": "at 89° to its shortest bond (to Sc)", "isotope": "35Cl", "quadrupole_coupling_size_MHz": 13.6, "highest_NQR_line_MHz": 6.92}}}, "structure": {"cell": {"a": 7.559, "c": 6.11}, "sites": [["Sc", "3d", 0.1588, 0.8412, 0], ["Se", "1a", 0, 0, 0.2544], ["Br", "1b", "1/3", "2/3", 0.7396], ["Br", "3d", 0.4984, 0.5016, 0.2351], ["Cl", "3d", 0.8432, 0.1568, 0.7685]], "relaxed_in": "r²SCAN+rVV10", "starting_structure": "a calculated one from the Open Quantum Materials Database"}, "ground_state": {"method": "r²SCAN+rVV10", "program": "dft", "energy_above_hull_meV_per_atom": 26, "magnetic_order": "none"}, "notes_on_the_results": {"notes": ["By Löwdin's projections, Cl's p orbital along the axis of Vzz holds 1.88 electrons, and the two across it 1.78 each on average. These counts move charge from anions to cations, so they compare only between sites with like neighbours, and to about 0.03 electron. In our tests an imbalance of under 0.2 electron followed the gradient poorly."]}, "run_times": {"this_property": ["r²SCAN+rVV10 single point with electric field gradients (11 atoms, 150 k-points): 43 s on 4 vCPUs (Intel Xeon).", "r²SCAN+rVV10 single point (11 atoms, 150 k-points): 47 s on 4 vCPUs (Intel Xeon).", "Together these used 6.0 vCPU-minutes."]}}